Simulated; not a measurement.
{"formula": "Ti6Mn5Fe", "space_group": "Immm", "property": "Bader charges", "method": {"name": "r²SCAN, with Bader's analysis of the density", "program": "our DFT code", "known_error": "In our tests on over 100 crystals, our DFT code's and VASP's mean charges of an element differed by 0.01 e in the median, and by about 0.3 e at most, in perchlorates, where our DFT code's match a calculation with all the electrons."}, "notes": ["Sites are numbered by element in the order of the structure's list, and are given only where an element's atoms differ by 0.05 e or more.", "A Bader charge is not an oxidation state: in a salt it's usually smaller, and in an alloy it also counts how the atoms share the space.", "Our own script averages the atoms' charges, and gives any maximum of the density on a bond between two like atoms of a non-metal or metalloid to those atoms.", "Electrons between the atoms, as in an electride, count as an atom's unless the density has a maximum there.", "The remaining notes are on the crystal's structure and ground state.", "r²SCAN puts the magnetic metals Cr, Fe and Co too low in energy beside many of their compounds, so one that has been made can seem unstable, most of all where that element is among its competing phases.", "r²SCAN can give a metal moments that are too large, or that the real one lacks, and can choose the wrong order."], "values": {"mean_charges_e": {"Ti": 1.12, "Mn": -1.07, "Fe": -1.35}, "charges_of_unlike_sites_e": {"Mn1": -0.99, "Mn2": -1.07, "Mn3": -1.11}, "mean_basin_volumes_Å3": {"Ti": 10.5, "Mn": 17.0, "Fe": 17.3}}, "structure": {"cell": {"a": 4.254, "b": 6.063, "c": 12.798}, "sites": [["Ti", "4g", 0, 0.257, 0], ["Ti", "8l", 0, 0.2465, 0.3338], ["Mn", "2b", 0, 0.5, 0.5], ["Mn", "4i", 0, 0, 0.1644], ["Mn", "4j", 0.5, 0, 0.3305], ["Fe", "2c", 0.5, 0.5, 0]], "relaxed_in": "r²SCAN", "starting_structure": "a calculated one from the Alexandria database"}, "ground_state": {"method": "r²SCAN", "program": "our DFT code", "energy_above_hull_meV_per_atom": 6, "magnetic_order": "ferrimagnetic"}, "run_times": {"this_property": ["Our DFT code, r²SCAN single point with Bader charges (12 atoms, 540 k-points, spin-polarised): 62 s on 16 vCPUs (AMD EPYC)."]}}